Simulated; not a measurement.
{"formula": "Bi2Te2S", "space_group": "R-3m", "property": "doping limits", "method": {"name": "r²SCAN+rVV10 supercells of the charged native defects, at one k-point, corrected for their size, and set against HSE06's band edges", "program": "VASP 6.6.1, with our DFT code for the band edges and the permittivity, and pydefect 0.10.1 for the correction", "known_error": "Where two crystals' limits differed by 0.75 eV or more, the one with the lower value had reached the higher measured carrier density in 26 of 26 p-type pairs, mostly against three oxides, and 36 of 47 n-type ones, and in wide gaps the limits can be too hopeful by 0.7 eV or more."}, "notes": ["The limits are from vacancies of Bi, Te and S; interstitial Bi, Te and S; the antisites S on Bi, Te on Bi, Bi on S and Bi on Te. Net charges are in brackets, with any spin. With its electrons paired, each is taken at its usual charges. Unpaired electrons are tried where one of those states has a level for them. A listed state needn't be the defect's stable one anywhere in the gap, and at a high charge may include carriers that the host traps beside it. The supercell has 50 atoms, and its images lie 11.3 Å apart. There, at one mean-value k-point, away from Γ, VASP relaxed 23 defect structures with PBEsol, and then, with r²SCAN+rVV10, each defect's best at each charge that it held. A relaxation stops, often at its first step in the second functional, once it is predicted to gain under 4 meV more in the first or 8 meV in the second, and that gain is counted. One that runs out of steps may have up to 50 meV left. The size correction (after Kumagai and Oba) uses a static permittivity of 16 to 84 by axis.", "A limit is the Fermi level at which the first of these native defects costs nothing, and says nothing of whether a dopant dissolves or is shallow.", "The remaining notes are on the crystal's structure and ground state.", "The ground state's two gaps alone don't show whether spin–orbit coupling has inverted the bands.", "Without spin–orbit coupling, the gap in r²SCAN+rVV10 of a compound of Pb, Bi or Po can be far wider than the real one, as it is in PbTe and Bi₂Te₃.", "With spin–orbit coupling a gap in r²SCAN+rVV10 is usually too narrow, unless the bands are inverted, so it needn't be nearer the real one than the gap without."], "caution": "The crystal's structure or ground state is in some doubt; see the notes after the results.", "values": {"host_band_gap_eV": 0.78, "p_type_limit_above_valence_band_eV": -0.01, "n_type_limit_below_conduction_band_eV": -0.25, "growth_for_these_limits": "the best for each doping"}, "structure": {"cell": {"a": 4.256, "c": 30.538}, "sites": [["Bi", "6c", 0, 0, 0.3901], ["Te", "6c", 0, 0, 0.2185], ["S", "3a", 0, 0, 0]], "relaxed_in": "r²SCAN+rVV10", "starting_structure": "a measured one from the Crystallography Open Database"}, "ground_state": {"method": "r²SCAN+rVV10", "program": "our DFT code", "energy_above_hull_meV_per_atom": 0, "magnetic_order": "none"}, "notes_on_the_results": {"notes": ["Aligned by the mean electrostatic potential, HSE06's valence-band top lies 0.16 eV below r²SCAN+rVV10's, and its conduction-band bottom 0.05 eV above r²SCAN+rVV10's, whose gap is 0.57 eV with the supercell's settings. These values leave out spin–orbit coupling, which narrows the ground state's gap by 0.41 eV. The chemical potentials are bounded by the crystal's competing phases, calculated in our DFT code with r²SCAN+rVV10 at 0 K. Any lower form of its own formula is ignored.", "p-type limit: −0.01 eV, counted from the valence-band top into the gap, and so inside the band. Only with the Fermi level there would interstitial Bi (3+) cost nothing. By HSE06's edges that is too near the edge to tell whether p-type doping is hindered. This is in the growth that favours p-type doping most, with chemical potentials, counted from the elements at 0 K, of −0.71 eV for Bi, 0.00 eV for Te and −0.28 eV for S, in equilibrium with elemental Te and solid Bi₂S₃ from the Materials Project.", "In that growth, with the Fermi level at the valence-band top, the formation energies, in the order in which the donors would pin it, are 0.04 eV for interstitial Bi (3+), 0.09 eV for Te on Bi (+), 0.60 eV for the S vacancy (2+), 0.62 eV for the Te vacancy (2+) and 1.42 eV for S on Bi (+). Interstitial Bi (3+) has 6 Te at 3.05 Å and 2 Bi at 3.62 Å.", "n-type limit: −0.25 eV, counted from the conduction-band bottom into the gap, and so inside the band. Only with the Fermi level there would the Bi vacancy (3−) and Bi on Te (−) cost nothing. By HSE06's edges that is too near the edge to tell whether n-type doping is hindered. This is in the growth that favours n-type doping most, with chemical potentials, counted from the elements at 0 K, of −0.12 eV for Bi, −0.37 eV for Te and −0.73 eV for S, in equilibrium with solid Bi₂Te₃ from the Materials Project.", "In that growth, with the Fermi level at the conduction-band bottom, the formation energies, in the order in which the acceptors would pin it, are 0.76 eV for the Bi vacancy (3−), 0.25 eV for Bi on Te (−), 1.56 eV for the Bi vacancy (2−, spin 1/2), 1.14 eV for Bi on S (−), 2.60 eV for interstitial S (2−), 2.81 eV for interstitial Te (2−), 2.79 eV for interstitial Te (−, spin 1/2) and 3.03 eV for interstitial S (−, spin 1/2). Where a defect costs more at a greater charge, by these energies it never takes that charge with the Fermi level in the gap. Around the Bi vacancy (3−), its 3 nearest S (at first 3.01 Å away) move about 0.15 Å outwards, and its 3 nearest Te (at first 3.03 Å away) move about 0.15 Å inwards.", "Interstitial Bi (5+) and interstitial Bi (4+) are left out, since each doesn't hold that charge here, and takes electrons from the valence band or from distant atoms. The S vacancy (2−), the S vacancy (−), the Te vacancy (2−) and the Te vacancy (−) are left out, since each doesn't hold that charge here, and gives electrons to the conduction band or to distant atoms. Whether a defect holds a charge was tested only in PBEsol or r²SCAN, so a state that is left out might be held with the Fermi level between r²SCAN's band edge and HSE06's. Both limits lie beyond r²SCAN's own band edges, so such a state could pin the Fermi level sooner. A hole or an electron in a wide orbital that is made of a band's own states is taken to move with that band's edge from r²SCAN to HSE06. The formation energies above include that change, which is 0.16 eV for the Bi vacancy (2−, spin 1/2).", "The remaining notes are on the crystal's structure and ground state.", "Learned potentials relaxed some other structures of this formula and put them higher, and DFT didn't calculate them, so one may still be lower."]}, "run_times": {"this_property": ["Our DFT code, r²SCAN single point, 2 runs (5 atoms): 3 s (64 k-points) and 5 s (338 k-points) on 4 vCPUs (AMD EPYC).", "Our DFT code, r²SCAN single point with band energies, 3 runs (5 atoms): from 3 s (169 k-points, bands at 3 k-points) to 6 s (169 k-points, bands at 88 k-points) on 4 vCPUs, summing to 14 s.", "Our DFT code, HSE06 single point with band energies (5 atoms, 100 k-points, bands at 3 k-points): 28 s on 16 vCPUs (AMD EPYC).", "Our DFT code, r²SCAN DFPT Γ-point phonons, permittivity and Born charges with their ground state (5 atoms, 338 k-points, further k-points of its own for the field's response): 2.3 min on 4 vCPUs (Intel Xeon 6975P-C).", "pydefect, finite-size charge corrections, 36 runs: 2 to 3 s each on 4 vCPUs, summing to 87 s.", "Its runs, timed or not, include those on the perfect crystal, and any on an element, but not those behind its hull of competing phases."]}}